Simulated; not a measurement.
{"formula": "CeS", "space_group": "Fm-3m", "property": "a calculation that gave no result", "of": "relaxed structure and ground state", "method": {"name": "HSE06+D3", "program": "dft", "in_general": "The crystal is relaxed with density functional theory in a plane-wave PAW code, using HSE06+D3, with spin. That is HSE06, a hybrid functional with a quarter of exact exchange at short range, with the D3(BJ) correction for dispersion forces. DFT starts from a learned potential's guess (PET-MAD or PET-OMat) where that lies near the starting structure, and from the starting structure too where the guess goes far. A few collinear magnetic orders are tried wherever a moment survives, and the relaxation keeps the starting symmetry unless such an order lowers it. All this is at 0 K, for perfectly ordered crystals, without zero-point energy, spin–orbit coupling or a Hubbard U. Here r²SCAN+rVV10 relaxes each crystal first and searches its magnetic orders. HSE06+D3 then relaxes it again on a coarser k-mesh, and its energy is corrected to the usual mesh by the change that r²SCAN+rVV10 shows between the two. That leaves an error of about 2 meV per atom in an insulator, and up to 20 in a metal. Where both functionals give a crystal no moments and a gap of over 0.15 eV, and r²SCAN+rVV10 shows that the coarser mesh displaces its structure, that is corrected in the same way. D3's coefficients go by a smooth count of each atom's neighbours, in which each is weighed by its distance against the two covalent radii. That can be far from the usual coordination number, which therefore doesn't show whether they are steady. In many salts of Tl⁺, In⁺, Ge²⁺ and Mo⁶⁺ the count falls enough, as the cell swells, for the coefficients to grow. That can give a false, swollen minimum, as in rock-salt TlCl, where Tl's six bonds count as fewer than three. Its volume comes out 19% above r²SCAN+rVV10's. A ground state's report says so where that may have happened."}, "notes": ["Its times may leave out other runs that it had begun."], "structure": {"relaxed_in": null, "starting_structure": "a measured one from the Crystallography Open Database", "before_relaxation": {"space_group": "Fm-3m", "cell": {"a": 5.778}, "sites": [["Ce", "4a", 0, 0, 0], ["S", "4b", 0.5, 0.5, 0.5]]}}, "notes_on_the_results": {"notes": ["The electrons did not reach self-consistency."]}, "run_times": {"this_calculation": ["r²SCAN+rVV10 single point, 6 runs: from 3 s (2 atoms, 10×10×10 k-mesh, light settings) to 20 s (4 atoms, 500 k-points, spin-polarised, light settings) on 4 vCPUs, summing to 63 s.", "r²SCAN+rVV10 single point, 2 runs (8 atoms, spin-polarised): 20 s (432 k-points, light settings) and 28 s (1,024 k-points) on 16 vCPUs (AMD EPYC).", "r²SCAN+rVV10 relaxation (2 atoms, 2,000 k-points, spin-polarised, 6 steps): 30 s on 4 vCPUs (AMD EPYC).", "r²SCAN+rVV10 relaxation, 2 runs (spin-polarised, 4 steps): 14 s (2 atoms, 16×16×16 k-mesh) and 23 s (4 atoms, 2,048 k-points) on 16 vCPUs (AMD EPYC).", "r²SCAN+U single point, 12 runs: from 5 s (2 atoms, 10×10×10 k-mesh, spin-polarised, light settings) to 61 s (4 atoms, 2,048 k-points, spin-polarised) on 4 vCPUs, summing to 2.8 min.", "r²SCAN+U single point (8 atoms, 1,024 k-points, spin-polarised): 45 s on 16 vCPUs (AMD EPYC).", "r²SCAN+U search for the lowest filling of the orbitals, 2 runs (spin-polarised, light settings): 5 s (8 atoms, 16 k-points) and 18 s (2 atoms, 4×4×4 k-mesh) on 4 vCPUs.", "HSE06+D3 single point, 3 runs (spin-polarised): from 71 s (2 atoms, 1,024 k-points) to 4.4 min (8 atoms, 256 k-points) on 16 vCPUs (AMD EPYC), summing to 8.6 min.", "PBEsol+U single point, 4 runs (spin-polarised): from 3 s (2 atoms, 4×4×4 k-mesh) to 17 s (8 atoms, 16 k-points) on 4 vCPUs, summing to 27 s.", "PBEsol+U search for the lowest filling of the orbitals, 2 runs (spin-polarised, light settings): 4 s (2 atoms, 4×4×4 k-mesh) and 25 s (8 atoms, 16 k-points) on 4 vCPUs.", "HSE06+D3 single point, with its SCF unconverged, 2 runs (8 atoms, 256 k-points, spin-polarised): 12 to 24 min each on 16 vCPUs (Intel Xeon).", "HSE06+D3 relaxation, with its SCF unconverged, 2 runs (2 atoms, 1,024 k-points, spin-polarised): 37 s each on 16 vCPUs (AMD EPYC).", "Together these used 13 vCPU-hours."]}}